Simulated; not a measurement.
{"formula": "BiScO3", "space_group": "C2/c", "property": "a calculation that gave no result", "of": {"calculation": "a search for hops in a learned potential", "settings": {"ion": "Sc", "by": "vacancy"}}, "method": {"name": "a search for hops in a learned potential, for the crystal as relaxed in r²SCAN", "program": "UPET 0.3.1, and the DFT code"}, "notes": ["The remaining notes are on the crystal's structure and ground state.", "With spin–orbit coupling a gap in r²SCAN is usually too narrow, so it needn't be nearer the real one than the gap without."], "structure": {"cell": {"a": 9.889, "b": 5.834, "c": 10.063, "beta": 108.47}, "sites": [["Bi", "8f", 0.1354, 0.1826, 0.6337], ["Sc", "4c", 0.25, 0.25, 0], ["Sc", "4e", 0, 0.2479, 0.25], ["O", "8f", 0.0809, 0.182, 0.082], ["O", "8f", 0.1474, 0.0317, 0.8344], ["O", "8f", 0.1602, 0.4642, 0.3673]], "relaxed_in": "r²SCAN", "starting_structure": "a calculated one from the Materials Project"}, "ground_state": {"method": "r²SCAN", "program": "dft", "energy_above_hull_meV_per_atom": 25, "magnetic_order": "none"}, "notes_on_the_results": {"notes": ["No barrier is given for Sc by vacancies, since the search in the learned potential failed to reach the saddle of a hop that may decide the barrier, and a second search, in PET-OMat, gave no sound path either. So DFT had no sound path to calculate. The search ran in the learned potential PET-MAD, in a supercell of 60 atoms that repeats every 9.9 Å, with the crystal's lattice held. The vacancy and its saddles were then relaxed again in a cell of 300 atoms (16.2 Å), whose energies are given. The potential has no notion of charge. The vacancy is lowest at Sc1. It is 0.15 eV higher at Sc2. Energies are counted from the vacancy's lowest form. The vacancy's lowest hops are one from Sc1 to Sc2, of 4.13 Å along ⟨121⟩, with its saddle at 3.38 eV; another from Sc1 to Sc2, of 4.13 Å along ⟨121⟩, at 3.42 eV; one from Sc1 to Sc2, of 4.05 Å along [1 0 −1], at 4.14 eV; another from Sc1 to Sc2, of 4.05 Å along [1 0 −1], at 4.17 eV; one from Sc1 to Sc1, of 5.74 Å along ⟨110⟩, at 4.49 eV. Of 18 candidate hops, 7 were followed to a saddle. As the potential relaxes them, without DFT, the hops that it followed to a saddle cross the crystal along [101] at 3.42 eV, which is at best an upper limit. That figure doesn't count as a value. Halfway along, and roughly relaxed by the potential in the smaller cell, one hop whose saddle wasn't reached lies at 3.71 eV. The search broke down there, so that is no result. Its band had its highest image at 14.48 eV when given up, which is no result either. Every barrier, place, length and energy here, but the perfect crystal's, comes from structures that the learned potential relaxed and DFT didn't. Fixed settings of the search for hops, unless a run says otherwise: BFGS relaxes the defect's forms to 0.015 eV/Å or for 150 steps, whichever comes first. Each hop is first relaxed halfway along, in up to 5 of the roomiest ways past the atoms in between. Only hops that may bear on a barrier, and a few more, get a band, by one of those ways. Another way gets one only if its middle lies below that band's top, so a lower way can be missed. A band starts with 5 to 9 images between its ends, and has springs of 1 eV/Å² and the improved tangent. FIRE moves it to 0.3 eV/Å or for 25 steps, and then, with its top image climbing and looser limits for the others, to 0.04 eV/Å or for 80 steps. A band that passes a resting place is split there. A top image that hasn't settled is then moved on its own, by BFGS. A hop is given up if its ends relax to other places, if over 0.12 eV/Å is left on its top image, or if an atom jumps over 2.2 Å between images. In a larger cell BFGS relaxes each form and saddle to 0.01 eV/Å or for 110 steps, with a saddle kept from moving along its band. Any band still running 120 minutes into the search is stopped, and so is any relaxation at 180 minutes. Within one search, any second potential only recalculates the energies, with no atom moved, and its figures aren't given here.", "The remaining notes are on the crystal's structure and ground state.", "The crystal's relaxation began in space group Cc with 20 atoms in the primitive cell, and ended within 0.03 Å of the higher symmetry of space group C2/c.", "Without spin–orbit coupling, a wide gap in r²SCAN of an oxide of Bi is typically within about 10% of the measured edge of absorption."]}, "run_times": {"this_calculation": ["The learned potential PET-MAD, relaxations and nudged elastic bands for a vacancy's hops, then single points of the smaller cell in PET-OMat (59 atoms, at least 7 paths, minima and saddles relaxed again with 299 atoms): 30 min on 16 vCPUs (Intel Xeon).", "The learned potential PET-OMat, relaxations and nudged elastic bands for a vacancy's hops, unfinished (59 atoms): 23 min on 16 vCPUs (Intel Xeon).", "Together these used 14 vCPU-hours."]}}